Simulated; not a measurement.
{"formula": "Ni2RhIr", "space_group": "I-4m2", "property": "Mössbauer parameters", "of": {"nucleus": "193Ir"}, "method": {"name": "r²SCAN", "program": "dft", "known_error": "These runs use the DFT code's usual PAW data, as the ground state did."}, "notes": ["The hyperfine field rests on the calculated magnetic order, leaves out its orbital and dipolar parts, which can be as large, and isn't given as a value. It has hardly been tested at this nucleus, and may be several times off.", "Spin–orbit coupling is left out, which can move the gradients at and beside Ir. In our tests it moved some heavy elements' by next to nothing, and Bi's in Bi₂Se₃ by over half.", "The gradients are those of the magnetic state, whose order, uneven filling of the orbitals or slight distortion can give a site a gradient or an asymmetry that the structure's symmetry forbids."], "caution": "The crystal's structure or ground state is in some doubt; see the notes after the results.", "values": {"sites": {"Ir": {"isomer_shift_mm_per_s": 0.86, "quadrupole_splitting_mm_per_s": 0.13, "Vzz_1e21_V_per_m2": 0.82, "asymmetry": 0.26, "Vzz_axis": "along c", "contact_hyperfine_field_T": null}}}, "structure": {"cell": {"a": 3.627, "c": 7.465}, "sites": [["Ni", "2a", 0, 0, 0], ["Ni", "2c", 0, 0.5, 0.25], ["Rh", "2b", 0, 0, 0.5], ["Ir", "2d", 0, 0.5, 0.75]], "relaxed_in": "r²SCAN", "starting_structure": "a calculated one from the Alexandria database"}, "ground_state": {"method": "r²SCAN", "program": "dft", "energy_above_hull_meV_per_atom": 24, "magnetic_order": "antiferromagnetic", "kind_of_order_is_decided_in_this_method": false}, "notes_on_the_results": {"notes": ["The parameters are for atoms at rest. Velocities are for the γ ray of 73 keV. The splitting has the sign of eQVzz, for the ground level's tabulated quadrupole moment Q of +751 mb (Stone, IAEA, INDC(NDS)-0833, 2021).", "At Ir the calculation gives a contact hyperfine field of size 4.6 T.", "By Löwdin's projections in the DFT code, Ir's d orbitals hold 7.94 electrons, and dxy + dx²−y² − (dxz + dyz)/2 − dz² is +0.10, with z along the axis of Vzz. These counts move charge from anions to cations, so they compare only between sites with like neighbours, and to about 0.03 electron. A positive imbalance makes Vzz more positive, but uneven p orbitals, which aren't counted, often outweigh it.", "The isomer shift is against Ir metal, from the density at the nucleus by a straight line that is fitted to the measured shifts of 7 sites. So few sites make the known error itself unsure, and five of them are complex ions, which we calculated in salts of our own choice.", "The remaining notes are on the crystal's structure and ground state.", "The magnetic order is undecided, since the lowest states are too close to rank with confidence. DFT often gives a metal weak moments that the real one lacks, so this one's may not be real."]}, "run_times": {"this_property": ["r²SCAN single point with electric field gradients (8 atoms, 4,320 k-points, spin-polarised): 5.1 min on 16 vCPUs (Intel Xeon).", "r²SCAN single point with electric field gradients on a coarser k-mesh as a check (8 atoms, 2,304 k-points, spin-polarised): 2.8 min on 16 vCPUs (Intel Xeon).", "r²SCAN single point (8 atoms, 2,400 k-points, spin-polarised): 2.9 min on 16 vCPUs (AMD EPYC).", "Together these used 2.9 vCPU-hours."]}}